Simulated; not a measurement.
{"formula": "SrWF6", "space_group": "R-3", "property": "lattice thermal conductivity", "of": {"temperature_K": 300}, "method": {"name": "harmonic phonons by finite displacements in r²SCAN+U", "program": "Our DFT code for the forces and phonopy 4.13 for the interpolation, with our own scripts for the force constants and sums", "known_error": "In our tests of r²SCAN, 11 of 136 crystals with a measured structure had an imaginary mode, and in 7 crystals whose lowest mode was at 20i to 73i cm⁻¹, VASP's lay within 9 cm⁻¹ of it."}, "notes": ["Wavevectors q are in the reciprocal axes of the conventional cell.", "The values leave out spin–orbit coupling.", "The remaining notes are on the crystal's structure and ground state.", "The gap in r²SCAN+U may be too narrow, but a U on Mo or W can also open a gap in a crystal that is really a metal.", "The magnetic orders were compared without spin–orbit coupling, which is strong on W, and can change which is lowest.", "r²SCAN+U can choose the wrong magnetic order, or give one to a crystal that really has none."], "caution": "Some of these results are doubtful; see the notes after them.", "structure": {"cell": {"a": 5.52, "c": 15.954}, "sites": [["Sr", "3a", 0, 0, 0], ["W", "3b", 0, 0, 0.5], ["F", "18f", 0.0415, 0.3889, 0.2419]], "relaxed_in": "r²SCAN+U (U = 3 eV on W)", "starting_structure": "a guess, made by putting other elements into another crystal's structure, and relaxing or resizing it with learned potentials"}, "values": {"conductivity_W_per_m_K": null}, "ground_state": {"method": "r²SCAN+U", "program": "our DFT code", "energy_above_hull_meV_per_atom": 0, "magnetic_order": "ferromagnetic", "kind_of_order_is_decided_in_this_method": false}, "notes_on_the_results": {"notes": ["No conductivity was calculated, since the Boltzmann equation needs every phonon to be real.", "There are imaginary modes at 3 of the 4 wavevectors that were calculated. The lowest calculated mode is 99i cm⁻¹ at q = (0, 0, 3/2). It has 91% of its kinetic energy on F. F moves furthest. So the crystal would distort at 0 K, unless zero-point motion prevents it. Heat can make such a structure stable, which harmonic phonons can't show.", "The remaining notes are on the crystal's structure and ground state.", "The magnetic order is undecided, since the lowest states are too close to rank with confidence.", "The gap depends on the order: in r²SCAN+U and on the same k-points, another state, with opposed spins and no net moment, has a gap that is 0.13 eV wider."]}, "run_times": {"this_property": ["Our DFT code, r²SCAN+U single point (8 atoms, 200 k-points, spin-polarised): 18 s on 4 vCPUs (AMD EPYC).", "Our DFT code, r²SCAN+U single point, 42 runs (spin-polarised): from 17 s (8 atoms, 200 k-points) to 65 s (16 atoms, 100 k-points) on 16 vCPUs, summing to 23 min.", "Our DFT code, PBEsol+U single point, 4 runs (8 atoms, spin-polarised): from 4 s (3×3×3 k-mesh, light settings) to 6 s (4×4×4 k-mesh) on 4 vCPUs (AMD EPYC), summing to 21 s.", "Our DFT code, PBEsol+U search for the lowest filling of the orbitals, 2 runs (8 atoms, spin-polarised, light settings): 3 s (16 k-points) and 8 s (25 k-points) on 4 vCPUs (AMD EPYC).", "Our DFT code, PBEsol+U relaxation, 2 runs (8 atoms, 4×4×4 k-mesh, spin-polarised): 21 s (10 steps) and 31 s (13 steps) on 4 vCPUs (AMD EPYC).", "Our DFT code, PBEsol+U relaxation (8 atoms, 6×6×6 k-mesh, spin-polarised, 2 steps): 8 s on 16 vCPUs (AMD EPYC).", "Our DFT code, PBEsol+U single point with band energies, 2 runs (8 atoms, 6×6×6 k-mesh, spin-polarised): 20 s (bands at 40 k-points) and 22 s (bands at 80 k-points) on 4 vCPUs (AMD EPYC).", "Our DFT code, PBEsol+U DFPT permittivity and Born charges with their ground state (8 atoms, 4×4×4 k-mesh, further k-points of its own for the field's response, spin-polarised): 21 s on 16 vCPUs (AMD EPYC).", "phonopy, phonon spectrum and thermal properties from given force constants (8 atoms): 3 s on 4 vCPUs (AMD EPYC).", "phonopy, phonon density of states from given force constants (8 atoms): 2 s on 4 vCPUs (AMD EPYC).", "Together these used 6.5 vCPU-hours."]}}